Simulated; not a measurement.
{"formula": "FeAs3O9", "space_group": "Cc", "property": "phonon spectrum", "method": {"name": "harmonic phonons by finite displacements in r²SCAN+U", "program": "The DFT code for the forces and phonopy 4.13 for the dynamical matrices, with our own scripts for the force constants, their interpolation and the sums", "known_error": "In our tests of r²SCAN on magnetic insulators, mostly with a U, the highest optical frequency at Γ, without any longitudinal shift, was typically 1% from the measured one and at worst 35% (17 crystals), and the entropy, which lacks the spins' part, up to 22% too low (4). Those tests had phonopy's usual interpolation, and not this one, which hasn't been tested against measurement. It's least sure for the softest sound waves, which it can make too stiff or too soft, and so for the displacements, above all in layers, chains or molecules."}, "notes": ["The force constants are from frozen waves at 6 distinct wavevectors, on a superlattice that is at least 13 Å across.", "The LO–TO splitting is from Born charges and ε∞ found by perturbation theory with PBEsol+U, on the crystal as relaxed in PBEsol+U, with a U of 3.5 eV on Fe, so the longitudinal modes and the highest frequency are less sure than the rest.", "The sums over the modes are given whether or not the crystal survives to each temperature, and leave out anharmonicity, thermal expansion and the spins' part.", "An instability between the calculated wavevectors could be missed, as could a weak one to a uniform strain.", "The Debye temperature is that of a Debye spectrum with the same mean frequency, and can lie far from the usual one, which rests on the sound waves.", "Wavevectors q are in the reciprocal axes of the conventional cell.", "The remaining notes are on the crystal's structure and ground state.", "In our tests on oxides, the gap in r²SCAN with a U missed measured ones by 0.5 eV on average, and was about as often too wide as too narrow.", "r²SCAN+U can choose the wrong magnetic order, or give one to a crystal that really has none."], "values": {"has_imaginary_modes": false, "highest_frequency_cm-1": 1006, "optical_frequencies_at_gamma_cm-1": [76, 88, 88, 96, 102, 109, 109, 126, 135, 138, 145, 167, 171, 181, 184, 185, 195, 200, 208, 211, 212, 224, 225, 239, 245, 246, 252, 262, 264, 275, 278, 280, 290, 303, 304, 320, 323, 324, 330, 347, 357, 367, 368, 382, 390, 392, 409, 409, 423, 435, 447, 476, 500, 506, 507, 543, 548, 790, 809, 813, 823, 846, 847, 895, 899, 901, 905, 908, 919, 927, 934, 934, 934, 956, 1006], "frequencies_at_zone_boundary_cm-1": {"q = (1, 0, 0)": [38, 61, 72, 81, 88, 89, 95, 102, 109, 117, 124, 127, 150, 150, 162, 166, 170, 175, 186, 188, 199, 205, 210, 212, 226, 238, 241, 244, 251, 252, 253, 263, 273, 283, 285, 297, 301, 316, 319, 332, 334, 339, 349, 362, 364, 367, 379, 388, 399, 410, 418, 428, 446, 452, 483, 498, 503, 515, 547, 549, 790, 811, 820, 832, 846, 870, 896, 897, 905, 905, 922, 924, 933, 935, 939, 943, 994, 999], "q = (0, 0, 1/2)": [50, 50, 58, 58, 72, 72, 92, 92, 113, 113, 124, 124, 160, 160, 163, 163, 175, 175, 190, 190, 198, 198, 216, 216, 233, 233, 241, 241, 250, 250, 265, 265, 281, 281, 284, 284, 304, 304, 327, 327, 338, 338, 350, 350, 366, 366, 387, 387, 410, 410, 419, 419, 447, 447, 488, 488, 512, 512, 546, 546, 802, 802, 824, 824, 850, 850, 899, 899, 904, 904, 923, 923, 933, 933, 942, 942, 1001, 1001], "q = (1/2, 1/2, 1/2)": [54, 64, 66, 73, 76, 86, 92, 101, 110, 112, 121, 134, 138, 149, 153, 160, 168, 181, 188, 193, 195, 207, 214, 216, 225, 232, 241, 245, 250, 256, 265, 269, 281, 284, 290, 296, 303, 310, 319, 325, 329, 340, 349, 352, 364, 370, 380, 389, 394, 400, 417, 423, 439, 452, 481, 488, 508, 523, 547, 550, 796, 799, 826, 838, 851, 861, 896, 903, 905, 909, 923, 924, 929, 932, 939, 941, 988, 997], "q = (1, 0, 1/2)": [58, 58, 72, 72, 84, 84, 96, 96, 119, 119, 132, 132, 152, 152, 158, 158, 166, 166, 190, 190, 203, 203, 223, 223, 226, 226, 242, 242, 253, 253, 261, 261, 282, 282, 286, 286, 304, 304, 324, 324, 328, 328, 357, 357, 364, 364, 382, 382, 409, 409, 431, 431, 442, 442, 488, 488, 513, 513, 549, 549, 802, 802, 822, 822, 860, 860, 897, 897, 904, 904, 923, 923, 930, 930, 944, 944, 996, 996], "q = (1/2, 1/2, 0)": [60, 63, 68, 77, 81, 86, 87, 102, 108, 118, 126, 130, 136, 141, 150, 157, 169, 181, 191, 195, 199, 205, 214, 217, 223, 232, 242, 244, 246, 256, 262, 268, 280, 283, 294, 296, 303, 315, 320, 327, 331, 337, 349, 357, 361, 366, 378, 387, 397, 401, 416, 417, 440, 454, 480, 493, 508, 520, 545, 552, 790, 809, 816, 845, 850, 866, 897, 897, 904, 907, 920, 926, 928, 934, 936, 943, 993, 995]}, "dispersion_cm-1": {"(ζ, 0, 0)": {"ζ = 0": [0, 0, 0, 76, 88, 89, 96, 102, 109, 109, 126, 135, 138, 145, 167, 171, 182, 184, 185, 195, 200, 208, 211, 212, 225, 225, 245, 246, 249, 262, 264, 269, 275, 280, 280, 297, 304, 309, 322, 323, 324, 330, 347, 364, 368, 370, 382, 390, 397, 409, 423, 425, 445, 447, 476, 500, 506, 514, 548, 548, 790, 809, 813, 824, 846, 879, 898, 899, 903, 908, 919, 921, 929, 934, 935, 953, 984, 1006], "ζ = 1/2*": [42, 49, 60, 65, 66, 92, 96, 99, 115, 124, 125, 133, 148, 149, 161, 164, 173, 181, 186, 190, 196, 200, 216, 220, 230, 233, 234, 246, 249, 257, 261, 268, 270, 284, 287, 294, 307, 307, 321, 329, 329, 334, 350, 360, 360, 371, 381, 388, 400, 407, 423, 430, 444, 448, 480, 498, 505, 514, 548, 549, 791, 810, 817, 827, 846, 874, 897, 899, 904, 906, 920, 923, 930, 935, 938, 946, 990, 1003], "ζ = 1": [38, 61, 72, 81, 88, 89, 95, 102, 109, 117, 124, 127, 150, 150, 162, 166, 170, 175, 186, 188, 199, 205, 210, 212, 226, 238, 241, 244, 251, 252, 253, 263, 273, 283, 285, 297, 301, 316, 319, 332, 334, 339, 349, 362, 364, 367, 379, 388, 399, 410, 418, 428, 446, 452, 483, 498, 503, 515, 547, 549, 790, 811, 820, 832, 846, 870, 896, 897, 905, 905, 922, 924, 933, 935, 939, 943, 994, 999]}, "(0, ζ, 0)": {"ζ = 0": [0, 0, 0, 76, 88, 89, 97, 102, 109, 109, 126, 135, 138, 145, 167, 171, 181, 184, 185, 195, 200, 208, 211, 212, 224, 227, 239, 245, 252, 260, 262, 268, 275, 278, 290, 298, 303, 320, 322, 324, 329, 340, 350, 357, 367, 376, 382, 390, 392, 409, 411, 424, 435, 451, 476, 503, 507, 515, 543, 549, 790, 809, 823, 836, 847, 870, 895, 899, 901, 905, 919, 927, 932, 934, 934, 956, 972, 1006], "ζ = 1/2*": [48, 62, 71, 75, 79, 88, 95, 107, 112, 113, 120, 130, 132, 144, 149, 161, 167, 179, 191, 192, 200, 208, 216, 220, 230, 234, 234, 241, 248, 255, 263, 271, 278, 286, 294, 297, 304, 313, 318, 322, 335, 341, 349, 354, 362, 367, 386, 386, 391, 399, 411, 425, 440, 454, 480, 492, 511, 516, 545, 552, 790, 809, 816, 844, 853, 864, 898, 898, 902, 909, 920, 925, 928, 936, 938, 943, 989, 997], "ζ = 1": [38, 61, 72, 81, 88, 89, 95, 102, 109, 117, 124, 127, 150, 150, 162, 166, 170, 175, 186, 188, 199, 205, 210, 212, 226, 238, 241, 244, 251, 252, 253, 263, 273, 283, 285, 297, 301, 316, 319, 332, 334, 339, 349, 362, 364, 367, 379, 388, 399, 410, 418, 428, 446, 452, 483, 498, 503, 515, 547, 549, 790, 811, 820, 832, 846, 870, 896, 897, 905, 905, 922, 924, 933, 935, 939, 943, 994, 999]}, "(0, 0, ζ)": {"ζ = 0": [0, 0, 0, 76, 88, 89, 96, 102, 109, 109, 126, 135, 139, 145, 167, 171, 181, 184, 185, 195, 200, 208, 211, 212, 225, 231, 245, 246, 249, 256, 263, 264, 275, 280, 284, 294, 304, 309, 323, 324, 330, 333, 347, 358, 368, 372, 382, 392, 398, 409, 411, 423, 447, 453, 477, 500, 506, 514, 543, 548, 799, 809, 813, 824, 846, 858, 897, 899, 903, 908, 919, 924, 934, 934, 935, 951, 989, 1006], "ζ = 1/4*": [29, 31, 43, 71, 76, 77, 93, 102, 107, 118, 124, 131, 146, 153, 166, 167, 176, 182, 189, 194, 198, 199, 213, 216, 231, 232, 241, 247, 250, 250, 262, 267, 276, 282, 283, 290, 304, 306, 324, 326, 334, 335, 347, 356, 366, 371, 384, 389, 405, 410, 412, 423, 446, 452, 480, 495, 509, 513, 544, 548, 800, 806, 819, 825, 847, 855, 898, 899, 903, 907, 920, 924, 933, 933, 937, 948, 993, 1005], "ζ = 1/2": [50, 50, 58, 58, 72, 72, 92, 92, 113, 113, 124, 124, 160, 160, 163, 163, 175, 175, 190, 190, 198, 198, 216, 216, 233, 233, 241, 241, 250, 250, 265, 265, 281, 281, 284, 284, 304, 304, 327, 327, 338, 338, 350, 350, 366, 366, 387, 387, 410, 410, 419, 419, 447, 447, 488, 488, 512, 512, 546, 546, 802, 802, 824, 824, 850, 850, 899, 899, 904, 904, 923, 923, 933, 933, 942, 942, 1001, 1001]}}, "density_of_states": {"bin_width_cm-1": 100, "percent_of_modes": [9, 17, 20, 16, 9, 5, 0, 1, 9, 13, 0]}, "mean_frequency_cm-1": 414, "mean_frequency_by_element_cm-1": {"Fe": 242, "As": 324, "O": 463}, "debye_temperature_of_the_mean_frequency_K": 794, "widest_gap_cm-1": 238, "branch_groups": [{"branches": 54, "range_cm-1": [0, 455], "kinetic_energy_percent": {"O": 64, "As": 26, "Fe": 11}}, {"branches": 4, "range_cm-1": [476, 523], "kinetic_energy_percent": {"O": 65, "As": 33}}, {"branches": 2, "range_cm-1": [543, 552], "kinetic_energy_percent": {"O": 66, "As": 33}}, {"branches": 6, "range_cm-1": [790, 879], "kinetic_energy_percent": {"O": 88, "As": 12}}, {"branches": 4, "range_cm-1": [895, 909], "kinetic_energy_percent": {"O": 82, "As": 18}}, {"branches": 6, "range_cm-1": [918, 956], "kinetic_energy_percent": {"O": 93}}, {"branches": 2, "range_cm-1": [972, 1006], "kinetic_energy_percent": {"O": 81, "As": 19}}], "zero_point_energy_meV_per_atom": 77.0, "vibrational_free_energy_meV_per_atom": {"50 K": 77, "100 K": 75, "200 K": 66, "298 K": 49, "600 K": -35, "1000 K": -200}, "vibrational_entropy_J_per_K_mol_atoms": {"50 K": 1.5, "100 K": 5.1, "200 K": 12.8, "298 K": 19.2, "600 K": 33.4, "1000 K": 45.3}, "isochoric_heat_capacity_J_per_K_mol_atoms": {"50 K": 3.0, "100 K": 7.8, "200 K": 14.3, "298 K": 17.8, "600 K": 22.4, "1000 K": 23.9}, "isochoric_specific_heat_at_298_K_J_per_g_K": 0.546, "mean_on_site_force_constant_N_per_m": {"Fe": 238, "As": 760, "O": 287}, "rms_displacement_along_one_axis_at_298_K_Å": {"Fe": 0.083, "As": 0.081, "O": 0.113}, "rms_displacement_along_one_axis_at_0_K_Å": {"Fe": 0.041, "As": 0.037, "O": 0.063}, "rms_displacement_by_axis_at_298_K_Å": {"Fe": {"a": 0.08, "b": 0.085, "c": 0.081}, "As": {"a": 0.078, "b": 0.079, "c": 0.08}, "O": {"a": 0.105, "b": 0.118, "c": 0.11}}}, "structure": {"cell": {"a": 13.671, "b": 6.713, "c": 9.796, "beta": 127.26}, "sites": [["Fe", "4a", 0, 0.2339, 0], ["As", "4a", 0.132, 0.105, 0.8184], ["As", "4a", 0.2386, 0.454, 0.724], ["As", "4a", 0.3665, 0.0793, 0.6778], ["O", "4a", 0.0164, 0.1055, 0.829], ["O", "4a", 0.1256, 0.0507, 0.1839], ["O", "4a", 0.1426, 0.345, 0.7632], ["O", "4a", 0.1506, 0.3857, 0.0702], ["O", "4a", 0.2601, 0.2688, 0.6186], ["O", "4a", 0.2785, 0.0911, 0.0129], ["O", "4a", 0.3644, 0.4708, 0.4084], ["O", "4a", 0.4031, 0.029, 0.3538], ["O", "4a", 0.4758, 0.1673, 0.6714]], "relaxed_in": "r²SCAN+U (U = 2.5 eV on Fe)", "starting_structure": "a calculated one from the Alexandria database"}, "ground_state": {"method": "r²SCAN+U", "program": "dft", "energy_above_hull_meV_per_atom": 23, "magnetic_order": "antiferromagnetic"}, "notes_on_the_results": {"notes": ["For the interpolation, each force constant, apart from the dipoles' part, which is summed by Ewald's method, is shared among its pair's periodic images, with weights that fall as the seventh power of their distance, and the shares are then adjusted to meet Born and Huang's conditions of rotational invariance and zero stress. That leaves the modes at the superlattice's own wavevectors as they were calculated.", "The optical frequencies at Γ are without the shift of the longitudinal modes, which takes none above the highest.", "The zone's boundary is listed only where a wave doubles the cell. The softest mode there has 62% of its kinetic energy on O and 37% on As. O moves furthest.", "The forces are those of its calculated antiferromagnetic order at 0 K.", "The dispersion's lines are in the reciprocal axes of the conventional cell, and run from Γ up to the wave that doubles the primitive cell. A point with * is interpolated, which is least sure for the lowest branches, and can make a real mode imaginary, or an imaginary one real. At ζ = 0 the longitudinal modes have their shift for that direction."]}, "run_times": {"this_property": ["r²SCAN+U single point, 352 runs (spin-polarised): from 19 s (26 atoms, 4×4×4 k-mesh) to 3.8 min (52 atoms, 32 k-points) on 16 vCPUs, summing to 6.9 h.", "PBEsol+U single point, 2 runs (26 atoms, spin-polarised): 13 s (36 k-points) and 64 s (120 k-points) on 16 vCPUs.", "PBEsol+U relaxation (26 atoms, 36 k-points, spin-polarised, 6 steps): 43 s on 16 vCPUs (Intel Xeon).", "PBEsol+U single point with band energies, 3 runs (26 atoms, 120 k-points, spin-polarised): from 79 s (bands at 30 k-points) to 2.5 min (bands at 81 k-points) on 16 vCPUs, summing to 5.2 min.", "PBEsol+U DFPT permittivity and Born charges with their ground state (26 atoms, 45 k-points, further k-points of its own for the field's response, spin-polarised): 91 s on 16 vCPUs (AMD EPYC).", "phonopy, phonon spectrum and thermal properties from given force constants (26 atoms): 10 s on 4 vCPUs (AMD EPYC).", "phonopy, phonon spectrum and thermal properties from given force constants (26 atoms): 1.8 min on 1 vCPU (Intel Xeon).", "phonopy, phonon density of states from given force constants (26 atoms): 37 s on 1 vCPU (Intel Xeon).", "phonopy, phonon dispersion from given force constants (26 atoms): 1 s on 1 vCPU (Intel Xeon).", "Together these used 113 vCPU-hours."]}}